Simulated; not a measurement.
{"formula": "Mg4Rh", "space_group": "Pbam", "property": "plasma frequency and Fermi velocity", "method": {"name": "r²SCAN", "program": "The DFT code and BoltzTraP2 26.3.1", "known_error": "In our tests on 28 metals, its plasma frequencies missed the measured ones by 13% in the median and were mostly too high, most of all in the magnets Fe and FeSn, at 1.7 and 2.6 times the measured."}, "notes": ["BoltzTraP2 interpolated the bands from 8364 irreducible k-points. The sums over the Fermi surface are at 300 K, without spin–orbit coupling. The plasma frequency is Drude's, unscreened. All electrons are taken to have one mean free path λ, which isn't calculated. Correlations that make electrons heavier are left out.", "The remaining notes are on the crystal's structure and ground state.", "Another structure of this formula, one from Alexandria in space group I4/m, lies 95 meV per atom below the crystal."], "structure": {"cell": {"a": 5.496, "b": 7.928, "c": 4.617}, "sites": [["Mg", "4g", 0.0882, 0.3268, 0], ["Mg", "4h", 0.2288, 0.0809, 0.5], ["Rh", "2a", 0, 0, 0]], "relaxed_in": "r²SCAN", "starting_structure": "a calculated one from the Alexandria database"}, "values": {"plasma_frequency_eV": 5.63, "rms_fermi_velocity_1e5_m_per_s": 7.8, "resistivity_times_mean_free_path_1e-16_ohm_m2": 12.8, "lowest_plasma_frequency_eV": 5.25, "highest_plasma_frequency_eV": 5.86, "resistivity_times_mean_free_path_along_best_axis_1e-16_ohm_m2": 11.8, "resistivity_times_mean_free_path_along_worst_axis_1e-16_ohm_m2": 14.6}, "ground_state": {"method": "r²SCAN", "program": "dft", "energy_above_hull_meV_per_atom": 105, "magnetic_order": "none"}, "notes_on_the_results": {"notes": ["The plasma frequency is 5.86 eV along a, 5.78 along c and 5.25 along b, with a root mean square of 5.63. On their own k-mesh, these sums have 0.40 states per eV and atom at the Fermi level.", "The resistivity times λ is 11.8 × 10⁻¹⁶ Ω m² along a, 12.3 along c and 14.6 along b, with a harmonic mean of 12.8."]}, "run_times": {"this_property": ["r²SCAN single point with band energies, 16 runs (10 atoms, 224 k-points): from 7 s (bands at 320 k-points) to 45 s (bands at 1,673 k-points) on 16 vCPUs, summing to 6.2 min.", "BoltzTraP2, band interpolation and Boltzmann transport, 5 runs (10 atoms): from 6 s (7 bands, 72 irreducible k-points) to 67 s (8 bands, 3,099 irreducible k-points) on 4 vCPUs (AMD EPYC), summing to 1.8 min.", "BoltzTraP2, band interpolation and Boltzmann transport (10 atoms, 8 bands, 8,364 irreducible k-points): 4.5 min on 32 vCPUs (AMD EPYC).", "Together these used 4.2 vCPU-hours."]}}